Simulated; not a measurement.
{"material": "amorphous SiO₂/largely crystalline HfO₂ with an oxide layer of 75% Pm and 25% Pb", "family": "dipole layers between amorphous silica and largely crystalline hafnia", "design": {"dopant": "Pm", "codopant": "Pb", "share": 25}, "added_cations_1e14_per_cm2": {"Pb": 1.81, "Pm": 5.44}, "method": "Learned potentials made this structure. NEP89 quenched the two films, and PET-MAD relaxed them, and then, with every mass set to 25 u, melted the middle of the stack at 5000 K, held it at 3200 K for 4.5 ps, cooled it to 1400 K in 9 ps and then to 100 K, and relaxed it. r²SCAN in our DFT code at 500 eV (PAW, Γ point, dipole correction) then relaxed it for up to 12 steps, towards 0.12 eV/Å. Atoms tagged 0 stayed where the potentials put them, and those tagged 2 moved as one body. The undoped stacks' and crystalline oxides' values were calculated beforehand in our DFT code, with the same PAW files. A threshold shift is the vacuum step of a blank, which is the same stack with a layer of HfO₂, less this stack's. The learned potential is poor for open 4f shells, so it melted La in place of Pm, and only the DFT relaxation tells the two apart. There Pm is trivalent, with its 4f electrons held in the core, so their levels are left out of the gap.", "check_against_measurements": "This method missed its check: for six elements, differences between mean shifts were 0.32 V off, where 0.25 was allowed and predicting no change gives 0.44. That supports a large change's direction, and not its size. The other quantities are unchecked. No measured shift was compared for Pb. No measured shift was compared for Pm.", "limits": "There is no silicon channel, gate metal or fixed charge, and the layer was put at the interface by hand. The potentials have no explicit long-range electrostatics. PET-MAD's energies favour large dipoles more than r²SCAN's do, so it probably exaggerates differences between layers. The slab's free faces can set its gap. The melt's height is fixed by an assumed volume for each oxide, which the added thickness mostly repeats.", "note": "This is one small glass. Its step scatters from glass to glass by 0.6 to 1.2 V, depending on the layer, so only the mean of many is a prediction. A state's shares are as our DFT code divides it among the atoms, and another division would give other shares.", "caution": "Some of these results are doubtful; see the notes after them.", "zero_of_the_shifts": "The blank only adds HfO₂ to HfO₂, which should shift nothing, yet its vacuum step lies 0.26 ± 0.05 V from that of the stack with no layer, for an unknown cause. So the zero of these shifts is unsure by about that much, and those from the blank were mostly more negative than the measured ones.", "threshold_shift_of_all_cells_V": {"mean": -0.621, "standard_error": 0.069, "cells": 128, "mean_from_the_stack_with_no_layer": -0.356}, "r2SCAN": {"vacuum_step_hafnia_less_silica_eV": -1.117, "slab_gap_eV": 3.947, "highest_filled_state_shares": {"O": 0.96, "Si": 0.0, "Hf": 0.03, "Pm": 0.01, "Pb": 0.0}, "lowest_empty_state_shares": {"O": 0.4, "Si": 0.0, "Hf": 0.59, "Pm": 0.0, "Pb": 0.01}, "threshold_shift_V": -0.432, "largest_force_left_eV_per_angstrom": 0.849, "dopants": {"Pb": {"effective_coordination_number": 3.92, "oxygen_bond_angstrom": 2.344, "share_of_its_oxygens_on_Si": 0.33, "share_of_its_oxygens_on_Hf": 0.78}, "Pm": {"effective_coordination_number": 5.13, "oxygen_bond_angstrom": 2.336, "share_of_its_oxygens_on_Si": 0.63, "share_of_its_oxygens_on_Hf": 0.44}}, "Si_O_Si_bridges": 39, "oxygens_on_one_Si": 18, "O_O_bonds": 0}, "structure_from_the_learned_potentials": {"cell_angstrom": [10.5, 10.5, 30.0], "elements": "O O Si O O O O O O O Si O O O Si Si O O Si Si O O Si Si O O Si O Si Si O Si Si Si Si Si O Si Si O Si O Si O O O O O Si O O O O O O Si O O O O O O O Si O O Si O O O O O Hf O O Hf O O O O O Hf Hf Hf O Hf O O O O Hf O O O Hf O O Hf Hf O O O O O O O Hf O O O Hf Hf Hf O O O O O O O O Hf O O O Hf Hf Hf O Hf O Hf O O Hf O O O O Hf Hf Hf O O O O O Pm Pm O Pm Pb Pm Pm O O O O O O Pm O Pb", "tags": "0101110100101101000010010111110001110000000001010000111101111101111110002112122122111122222122111122112112122111211221212211211212222112112212211111111111111111111", "positions_angstrom": [[8.918, 8.432, 8.632], [6.314, 3.619, 13.614], [9.775, 1.052, 7.398], [6.591, 9.098, 9.837], [9.692, 9.287, 13.048], [8.274, 4.822, 15.134], [4.837, 8.443, 8.23], [1.774, 4.14, 12.623], [6.283, 1.078, 8.846], [0.777, 1.049, 6.811], [7.11, 8.554, 15.36], [5.702, 6.305, 5.801], [0.137, 0.914, 11.683], [4.882, 6.793, 10.229], [7.134, 6.383, 6.674], [7.44, 2.625, 17.473], [3.78, 4.45, 5.546], [2.109, 9.531, 5.686], [1.842, 8.138, 6.527], [5.511, 2.351, 8.2], [7.265, 8.262, 13.656], [2.535, 3.349, 7.5], [4.111, 5.93, 6.197], [8.216, 3.785, 10.757], [6.579, 3.515, 7.977], [9.429, 6.715, 13.504], [9.475, 0.986, 10.556], [6.648, 4.175, 11.106], [0.079, 0.165, 13.17], [8.172, 8.77, 10.022], [4.159, 5.885, 7.821], [8.142, 3.76, 7.699], [2.794, 3.078, 9.069], [3.03, 9.78, 14.203], [2.655, 3.649, 11.366], [8.743, 7.992, 12.857], [8.94, 2.442, 7.099], [2.239, 0.499, 6.384], [9.228, 8.556, 7.041], [8.087, 7.658, 6.272], [5.133, 6.892, 8.664], [8.111, 5.044, 6.674], [3.501, 2.99, 6.236], [4.367, 2.756, 9.269], [4.866, 2.257, 6.726], [8.394, 2.139, 10.92], [2.849, 6.98, 5.878], [8.716, 10.094, 10.708], [3.508, 9.333, 8.559], [3.264, 0.193, 7.665], [6.653, 6.576, 8.216], [2.259, 8.384, 8.096], [8.259, 7.719, 11.291], [4.2, 3.471, 11.968], [3.332, 8.306, 13.484], [6.771, 4.208, 15.137], [0.204, 7.961, 6.584], [2.649, 4.517, 9.957], [5.964, 0.377, 11.547], [5.066, 5.812, 12.815], [7.003, 10.157, 15.406], [2.902, 9.667, 15.815], [8.663, 4.085, 9.21], [5.736, 0.014, 10.016], [4.12, 10.005, 9.951], [9.203, 4.398, 11.83], [5.533, 4.359, 12.3], [2.166, 2.29, 10.405], [9.832, 1.243, 14.099], [9.102, 10.183, 6.789], [2.8, 1.732, 5.453], [9.939, 0.973, 9.018], [10.351, 7.948, 24.12], [5.029, 0.387, 20.901], [8.048, 2.66, 20.408], [6.85, 2.7, 24.123], [1.37, 5.344, 20.921], [1.603, 3.993, 24.494], [3.35, 1.224, 22.733], [0.107, 4.192, 18.923], [10.349, 9.199, 22.537], [3.35, 2.698, 24.12], [3.129, 1.269, 20.306], [10.405, 6.33, 19.808], [3.003, 4.146, 18.235], [0.242, 1.375, 17.848], [8.601, 1.554, 24.547], [3.35, 6.475, 22.735], [6.852, 6.474, 22.734], [8.599, 9.243, 24.495], [8.601, 5.362, 23.022], [10.331, 1.355, 19.768], [10.351, 6.477, 22.731], [1.599, 1.552, 24.545], [3.336, 8.046, 20.44], [4.315, 0.236, 13.908], [2.765, 6.109, 16.532], [10.36, 9.644, 20.223], [3.351, 7.948, 24.122], [5.1, 1.552, 24.546], [1.162, 7.96, 19.895], [9.143, 7.882, 20.24], [10.35, 1.226, 22.734], [6.847, 6.418, 19.402], [1.288, 2.712, 16.673], [5.101, 6.802, 24.547], [1.316, 4.709, 17.248], [6.85, 9.198, 22.538], [10.35, 3.949, 22.54], [6.869, 2.72, 15.908], [6.998, 4.497, 20.201], [7.02, 8.107, 20.476], [6.852, 7.947, 24.122], [1.834, 2.764, 20.715], [0.092, 6.4, 17.715], [5.096, 3.993, 24.495], [8.597, 3.994, 24.497], [2.387, 1.017, 18.455], [6.851, 1.225, 22.735], [5.156, 7.861, 21.032], [8.603, 6.802, 24.547], [5.1, 0.112, 23.022], [8.872, 5.151, 20.833], [1.709, 10.325, 20.931], [3.35, 3.948, 22.537], [3.27, 4.378, 20.306], [6.869, 0.895, 20.159], [1.599, 0.113, 23.019], [8.494, 10.394, 20.924], [5.1, 5.363, 23.022], [5.1, 9.242, 24.495], [8.599, 0.114, 23.022], [6.85, 3.947, 22.539], [3.404, 6.289, 19.546], [9.713, 6.51, 15.487], [1.598, 9.243, 24.493], [5.165, 4.96, 20.944], [0.017, 9.893, 18.151], [3.351, 9.197, 22.537], [10.351, 2.698, 24.123], [10.23, 3.188, 20.582], [1.6, 5.363, 23.022], [1.599, 6.802, 24.547], [7.007, 4.031, 18.213], [8.399, 7.883, 16.033], [4.411, 2.714, 19.849], [0.856, 7.576, 15.22], [10.136, 3.512, 13.626], [2.522, 6.19, 14.245], [6.614, 1.472, 18.259], [5.019, 6.19, 17.632], [3.532, 2.303, 17.04], [5.235, 7.98, 12.032], [1.687, 8.375, 17.274], [3.702, 8.746, 18.65], [6.706, 9.534, 19.199], [0.603, 4.926, 15.311], [1.61, 10.356, 13.595], [5.773, 7.98, 16.114], [8.998, 2.218, 17.39], [6.383, 1.045, 13.682], [5.557, 5.026, 15.761], [5.191, 9.958, 17.275]]}, "structure_after_r2SCAN": {"cell_angstrom": [10.5, 10.5, 30.0], "elements": "O O Si O O O O O O O Si O O O Si Si O O Si Si O O Si Si O O Si O Si Si O Si Si Si Si Si O Si Si O Si O Si O O O O O Si O O O O O O Si O O O O O O O Si O O Si O O O O O Hf O O Hf O O O O O Hf Hf Hf O Hf O O O O Hf O O O Hf O O Hf Hf O O O O O O O Hf O O O Hf Hf Hf O O O O O O O O Hf O O O Hf Hf Hf O Hf O Hf O O Hf O O O O Hf Hf Hf O O O O O Pm Pm O Pm Pb Pm Pm O O O O O O Pm O Pb", "tags": "0101110100101101000010010111110001110000000001010000111101111101111110002112122122111122222122111122112112122111211221212211211212222112112212211111111111111111111", "positions_angstrom": [[8.918, 8.432, 8.632], [6.302, 3.517, 13.359], [9.775, 1.052, 7.398], [6.56, 9.065, 9.814], [9.506, 9.22, 12.968], [8.454, 4.606, 14.792], [4.837, 8.443, 8.23], [1.71, 3.896, 12.595], [6.283, 1.078, 8.846], [0.777, 1.049, 6.811], [7.111, 8.42, 14.975], [5.702, 6.305, 5.801], [-0.294, 1.115, 11.891], [4.865, 6.785, 10.215], [7.134, 6.383, 6.674], [7.915, 2.259, 16.863], [3.78, 4.45, 5.546], [2.109, 9.531, 5.686], [1.842, 8.138, 6.527], [5.511, 2.351, 8.2], [7.176, 7.955, 13.337], [2.535, 3.349, 7.5], [4.111, 5.93, 6.197], [8.134, 3.733, 10.726], [6.579, 3.515, 7.977], [9.479, 6.575, 13.203], [9.284, 1.012, 10.513], [6.59, 4.294, 10.968], [0.062, -0.05, 13.077], [8.134, 8.742, 9.972], [4.159, 5.885, 7.821], [8.142, 3.76, 7.699], [2.794, 3.078, 9.069], [2.796, 9.661, 13.866], [2.612, 3.469, 11.352], [8.719, 7.83, 12.643], [8.94, 2.442, 7.099], [2.239, 0.499, 6.384], [9.228, 8.556, 7.041], [8.087, 7.658, 6.272], [5.133, 6.892, 8.664], [8.111, 5.044, 6.674], [3.501, 2.99, 6.236], [4.367, 2.756, 9.269], [4.866, 2.257, 6.726], [8.082, 2.071, 10.653], [2.849, 6.98, 5.878], [8.705, 10.044, 10.667], [3.508, 9.333, 8.559], [3.264, 0.193, 7.665], [6.653, 6.576, 8.216], [2.259, 8.384, 8.096], [8.307, 7.584, 11.082], [4.171, 3.332, 11.914], [3.331, 8.148, 13.393], [6.967, 3.988, 14.83], [0.204, 7.961, 6.584], [2.606, 4.451, 10.013], [5.968, 0.298, 11.518], [4.89, 5.722, 12.726], [6.965, 10.022, 14.899], [2.259, 9.836, 15.398], [8.663, 4.085, 9.21], [5.724, -0.018, 9.985], [4.104, 10.0, 9.947], [9.138, 4.022, 11.905], [5.458, 4.322, 12.159], [2.149, 2.187, 10.324], [10.456, 0.795, 14.46], [9.102, 10.183, 6.789], [2.8, 1.732, 5.453], [9.939, 0.973, 9.018], [10.61, 7.565, 23.425], [5.278, 0.063, 20.209], [8.357, 2.299, 19.799], [7.11, 2.317, 23.427], [1.669, 5.006, 20.27], [1.863, 3.61, 23.799], [3.61, 0.842, 22.037], [0.307, 3.952, 18.34], [10.608, 8.816, 21.841], [3.61, 2.316, 23.425], [3.365, 0.923, 19.574], [10.633, 6.009, 19.279], [3.239, 3.965, 17.611], [0.644, 0.84, 16.738], [8.86, 1.171, 23.851], [3.61, 6.093, 22.039], [7.111, 6.092, 22.039], [8.858, 8.86, 23.799], [8.86, 4.98, 22.326], [10.643, 1.005, 18.782], [10.611, 6.094, 22.035], [1.859, 1.169, 23.849], [3.543, 7.749, 19.889], [4.066, 0.139, 13.696], [2.895, 5.909, 15.958], [10.61, 9.359, 19.459], [3.61, 7.566, 23.426], [5.36, 1.17, 23.851], [1.406, 7.637, 19.275], [9.362, 7.582, 19.595], [10.609, 0.843, 22.038], [7.01, 6.076, 18.68], [1.611, 2.527, 15.995], [5.36, 6.42, 23.851], [1.491, 4.442, 16.707], [7.109, 8.815, 21.842], [10.609, 3.567, 21.845], [7.193, 2.41, 15.365], [7.279, 4.173, 19.521], [7.254, 7.73, 19.776], [7.111, 7.565, 23.426], [2.094, 2.395, 20.034], [0.247, 6.176, 17.204], [5.356, 3.61, 23.8], [8.856, 3.612, 23.801], [2.67, 0.742, 17.727], [7.11, 0.843, 22.039], [5.397, 7.512, 20.379], [8.862, 6.419, 23.851], [5.36, -0.271, 22.326], [9.063, 4.873, 20.199], [1.973, 9.981, 20.22], [3.61, 3.566, 21.841], [3.531, 4.033, 19.65], [7.172, 0.569, 19.546], [1.859, -0.27, 22.324], [8.792, 10.092, 20.231], [5.36, 4.98, 22.327], [5.359, 8.86, 23.799], [8.858, -0.269, 22.326], [7.11, 3.565, 21.843], [3.635, 5.994, 19.015], [9.748, 6.358, 15.185], [1.858, 8.86, 23.797], [5.423, 4.559, 20.256], [0.25, 9.43, 17.438], [3.61, 8.814, 21.842], [10.61, 2.316, 23.427], [10.502, 2.696, 19.815], [1.859, 4.98, 22.327], [1.859, 6.42, 23.851], [7.546, 3.647, 17.615], [8.42, 7.782, 15.638], [4.639, 2.357, 19.023], [0.878, 7.411, 14.78], [10.213, 3.143, 13.628], [2.369, 6.028, 13.774], [7.108, 1.094, 17.635], [5.04, 6.124, 17.154], [3.891, 2.183, 16.467], [5.196, 7.898, 12.03], [1.881, 7.999, 16.771], [3.881, 8.404, 18.05], [6.912, 9.196, 18.546], [0.635, 4.78, 14.884], [1.589, 9.99, 12.766], [5.78, 7.87, 15.738], [9.459, 1.952, 16.586], [5.999, 1.079, 13.558], [5.831, 4.738, 15.627], [5.312, 9.807, 16.938]]}, "notes_on_the_results": {"known_limit": "Where our DFT code holds a lanthanide's 4f shell in the core, it uses pslibrary's PAW files with an added f projector. That projector was set by agreement with VASP, so a repeat in VASP isn't wholly independent. "}, "run_times": ["melt and quench of 2 cells with the learned potential PET-MAD, 64 runs (163 atoms): 2,333 to 4,987 s each on 4 vCPUs (AMD EPYC, Intel Xeon).", "r²SCAN relaxation in our DFT code, 128 runs (163 atoms): 156 to 1,598 s each on 16 vCPUs (AMD EPYC, Intel Xeon).", "HSE06 single point in our DFT code, 4 runs (163 atoms): 1,265 to 1,348 s each on 16 vCPUs (AMD EPYC, Intel Xeon)."]}